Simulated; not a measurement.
{"material": "amorphous SiO₂/largely crystalline HfO₂ with an oxide layer of 75% Nd and 25% In", "family": "dipole layers between amorphous silica and largely crystalline hafnia", "design": {"dopant": "In", "codopant": "Nd", "share": 75}, "added_cations_1e14_per_cm2": {"In": 1.81, "Nd": 5.44}, "method": "Learned potentials made this structure. NEP89 quenched the two films, and PET-MAD relaxed them, and then, with every mass set to 25 u, melted the middle of the stack at 5000 K, held it at 3200 K for 4.5 ps, cooled it to 1400 K in 9 ps and then to 100 K, and relaxed it. r²SCAN in our DFT code at 500 eV (PAW, Γ point, dipole correction) then relaxed it for up to 12 steps, towards 0.12 eV/Å. Atoms tagged 0 stayed where the potentials put them, and those tagged 2 moved as one body. The undoped stacks' and crystalline oxides' values were calculated beforehand in our DFT code, with the same PAW files. A threshold shift is the vacuum step of a blank, which is the same stack with a layer of HfO₂, less this stack's. The learned potential is poor for open 4f shells, so it melted La in place of Nd, and only the DFT relaxation tells the two apart. There Nd is trivalent, with its 4f electrons held in the core, so their levels are left out of the gap.", "check_against_measurements": "This method missed its check: for six elements, differences between mean shifts were 0.32 V off, where 0.25 was allowed and predicting no change gives 0.44. That supports a large change's direction, and not its size. The other quantities are unchecked. No measured shift was compared for In. No measured shift was compared for Nd.", "limits": "There is no silicon channel, gate metal or fixed charge, and the layer was put at the interface by hand. The potentials have no explicit long-range electrostatics. PET-MAD's energies favour large dipoles more than r²SCAN's do, so it probably exaggerates differences between layers. The slab's free faces can set its gap. The melt's height is fixed by an assumed volume for each oxide, which the added thickness mostly repeats.", "note": "This is one small glass. Its step scatters from glass to glass by 0.6 to 1.2 V, depending on the layer, so only the mean of many is a prediction. A state's shares are as our DFT code divides it among the atoms, and another division would give other shares.", "caution": "Some of these results are doubtful; see the notes after them.", "zero_of_the_shifts": "The blank only adds HfO₂ to HfO₂, which should shift nothing, yet its vacuum step lies 0.26 ± 0.05 V from that of the stack with no layer, for an unknown cause. So the zero of these shifts is unsure by about that much, and those from the blank were mostly more negative than the measured ones.", "threshold_shift_of_all_cells_V": {"mean": -0.506, "standard_error": 0.07, "cells": 128, "mean_from_the_stack_with_no_layer": -0.242}, "r2SCAN": {"vacuum_step_hafnia_less_silica_eV": -0.787, "slab_gap_eV": 3.912, "highest_filled_state_shares": {"Si": 0.0, "O": 0.95, "Hf": 0.05, "In": 0.0, "Nd": 0.0}, "lowest_empty_state_shares": {"Si": 0.0, "O": 0.54, "Hf": 0.2, "In": 0.24, "Nd": 0.02}, "threshold_shift_V": -0.064, "largest_force_left_eV_per_angstrom": 0.218, "dopants": {"In": {"effective_coordination_number": 5.44, "oxygen_bond_angstrom": 2.184, "share_of_its_oxygens_on_Si": 0.0, "share_of_its_oxygens_on_Hf": 1.0}, "Nd": {"effective_coordination_number": 5.7, "oxygen_bond_angstrom": 2.423, "share_of_its_oxygens_on_Si": 0.44, "share_of_its_oxygens_on_Hf": 0.67}}, "Si_O_Si_bridges": 42, "oxygens_on_one_Si": 12, "O_O_bonds": 0}, "structure_from_the_learned_potentials": {"cell_angstrom": [10.5, 10.5, 29.0], "elements": "Si O Si O O O O O O Si O O O O Si Si O Si O Si O O O O Si O Si Si O O Si O O Si Si Si O O O Si O Si O O O Si Si Si Si O O O O O O O O O O O Si Si O O Si O O Si O O O O O O O Hf Hf O O Hf O O O Hf O O Hf O Hf O O Hf O Hf O O Hf Hf O O Hf O O Hf O O O O Hf Hf Hf O O O O O Hf O Hf O O O O O O O O Hf Hf O O O Hf Hf Hf O O O O O O Hf Hf O O O O In Nd O O In Nd O O Nd O O O Nd O Nd Nd O", "tags": "00010100001101010001111001111001111101100101001000011001000111011110001111212111112121212121211111221211212122221112212222211211122122121222122211111111111111111111", "positions_angstrom": [[9.522, 5.212, 6.42], [1.116, 10.161, 7.631], [8.882, 2.516, 6.414], [2.439, 10.433, 12.463], [2.77, 6.05, 5.588], [4.24, 4.532, 12.088], [8.828, 3.955, 5.636], [6.67, 3.954, 8.986], [2.35, 8.626, 5.706], [1.227, 9.735, 6.041], [8.335, 7.752, 12.697], [7.589, 5.372, 12.08], [7.623, 1.512, 6.146], [4.608, 8.26, 10.087], [9.323, 7.994, 6.36], [3.433, 4.459, 9.13], [2.025, 3.406, 5.325], [4.542, 7.228, 8.871], [2.175, 1.933, 7.376], [3.292, 0.573, 11.258], [8.534, 1.287, 10.393], [0.451, 1.699, 9.339], [3.546, 2.121, 11.878], [5.944, 7.46, 8.052], [6.15, 8.318, 6.672], [4.806, 0.086, 11.148], [8.591, 6.566, 11.656], [9.874, 7.934, 9.474], [2.685, 0.532, 9.74], [8.635, 5.38, 7.788], [1.447, 2.0, 5.919], [6.997, 9.541, 10.431], [5.984, 2.579, 11.017], [9.848, 0.515, 14.811], [9.835, 2.303, 10.376], [2.62, 4.855, 11.819], [1.71, 0.561, 5.198], [4.214, 3.071, 9.28], [5.52, 8.447, 12.5], [3.375, 7.465, 6.156], [9.518, 6.581, 5.578], [4.941, 2.985, 12.202], [7.717, 8.217, 6.252], [4.388, 5.733, 9.45], [3.365, 7.484, 7.782], [2.111, 4.739, 6.302], [0.937, 7.066, 11.817], [8.258, 4.146, 8.763], [6.875, 0.624, 7.313], [3.033, 4.495, 7.597], [9.944, 7.774, 7.866], [9.068, 0.222, 16.206], [10.381, 2.446, 11.882], [5.924, 9.937, 6.765], [8.842, 2.826, 8.011], [9.584, 9.442, 9.944], [4.935, 7.755, 5.701], [0.576, 4.932, 6.8], [10.242, 9.147, 5.672], [0.753, 7.598, 10.286], [8.252, 10.325, 9.779], [5.761, 2.696, 9.405], [5.98, 1.523, 8.305], [8.676, 6.985, 10.088], [5.551, 9.163, 11.076], [9.161, 3.846, 10.121], [9.46, 2.075, 14.58], [1.67, 0.915, 8.528], [10.326, 1.927, 6.042], [8.086, 10.448, 8.158], [2.273, 4.436, 10.272], [2.462, 6.48, 11.892], [1.674, 4.276, 12.951], [1.438, 0.802, 20.23], [1.427, 4.577, 23.797], [9.199, 2.46, 16.834], [8.433, 6.022, 22.267], [1.746, 3.09, 18.734], [8.638, 1.081, 20.162], [6.491, 7.328, 19.632], [8.236, 6.483, 20.119], [9.224, 5.997, 14.736], [6.676, 2.187, 21.791], [0.539, 9.528, 17.477], [1.421, 2.134, 23.735], [0.64, 3.259, 16.304], [3.176, 3.43, 23.374], [0.54, 8.444, 15.782], [6.677, 3.436, 23.378], [1.304, 5.993, 20.126], [4.93, 9.828, 23.794], [2.109, 1.792, 16.976], [10.174, 7.429, 21.776], [2.879, 7.177, 19.515], [7.454, 1.388, 17.675], [9.545, 3.377, 18.556], [9.481, 8.017, 14.364], [4.474, 10.211, 18.188], [6.68, 10.156, 21.981], [8.433, 9.834, 23.792], [7.601, 9.671, 17.237], [3.18, 4.9, 21.982], [3.88, 7.195, 15.15], [8.077, 5.952, 16.429], [10.177, 10.156, 21.97], [3.978, 1.756, 17.85], [3.175, 2.179, 21.786], [2.767, 5.925, 17.952], [4.931, 0.771, 22.272], [10.18, 8.683, 23.36], [1.428, 0.768, 22.259], [10.169, 2.183, 21.78], [6.241, 5.911, 15.389], [5.618, 2.953, 13.632], [2.57, 10.188, 17.2], [8.429, 2.141, 23.743], [4.931, 6.019, 22.27], [3.197, 2.094, 15.32], [3.182, 8.682, 23.364], [6.691, 7.435, 21.785], [3.184, 7.428, 21.781], [3.182, 10.152, 21.973], [4.924, 4.58, 23.802], [5.659, 10.213, 16.645], [4.801, 6.223, 20.122], [1.43, 7.386, 23.73], [5.079, 0.757, 19.977], [10.489, 1.952, 19.717], [6.807, 1.74, 19.6], [8.44, 7.391, 23.742], [6.68, 4.907, 21.988], [6.571, 9.228, 18.957], [8.428, 0.775, 22.265], [1.43, 6.014, 22.263], [4.659, 6.326, 16.803], [4.923, 2.137, 23.748], [6.086, 3.447, 19.213], [4.936, 7.387, 23.74], [8.43, 4.585, 23.799], [10.179, 4.901, 21.978], [4.519, 4.386, 16.954], [6.686, 8.684, 23.37], [10.176, 3.431, 23.37], [1.431, 9.828, 23.785], [9.266, 8.978, 18.331], [0.231, 1.04, 17.841], [10.16, 5.995, 11.963], [10.046, 7.293, 19.526], [3.894, 3.571, 19.534], [4.221, 8.14, 18.298], [1.339, 8.406, 18.961], [0.832, 4.781, 17.874], [5.474, 2.637, 16.027], [9.792, 6.137, 17.667], [0.95, 0.517, 15.23], [9.232, 4.058, 13.295], [8.069, 8.144, 15.9], [0.797, 7.97, 13.141], [6.545, 6.554, 17.792], [5.609, 6.385, 13.326], [9.474, 9.965, 13.712], [2.503, 8.95, 14.543], [1.714, 2.092, 13.553], [8.002, 3.909, 16.161]]}, "structure_after_r2SCAN": {"cell_angstrom": [10.5, 10.5, 29.0], "elements": "Si O Si O O O O O O Si O O O O Si Si O Si O Si O O O O Si O Si Si O O Si O O Si Si Si O O O Si O Si O O O Si Si Si Si O O O O O O O O O O O Si Si O O Si O O Si O O O O O O O Hf Hf O O Hf O O O Hf O O Hf O Hf O O Hf O Hf O O Hf Hf O O Hf O O Hf O O O O Hf Hf Hf O O O O O Hf O Hf O O O O O O O O Hf Hf O O O Hf Hf Hf O O O O O O Hf Hf O O O O In Nd O O In Nd O O Nd O O O Nd O Nd Nd O", "tags": "00010100001101010001111001111001111101100101001000011001000111011110001111212111112121212121211111221211212122221112212222211211122122121222122211111111111111111111", "positions_angstrom": [[9.522, 5.212, 6.42], [1.116, 10.161, 7.631], [8.882, 2.516, 6.414], [2.409, 10.412, 12.379], [2.77, 6.05, 5.588], [4.442, 4.488, 12.061], [8.828, 3.955, 5.636], [6.67, 3.954, 8.986], [2.35, 8.626, 5.706], [1.227, 9.735, 6.041], [8.084, 7.316, 12.619], [7.475, 5.068, 11.784], [7.623, 1.512, 6.146], [4.646, 8.21, 10.127], [9.323, 7.994, 6.36], [3.438, 4.434, 9.131], [2.025, 3.406, 5.325], [4.542, 7.228, 8.871], [2.175, 1.933, 7.376], [3.295, 0.598, 11.24], [8.557, 1.252, 10.391], [0.461, 1.705, 9.36], [3.588, 2.108, 11.944], [5.944, 7.46, 8.052], [6.15, 8.318, 6.672], [4.801, 0.127, 11.023], [8.58, 6.221, 11.531], [9.852, 7.851, 9.47], [2.692, 0.562, 9.721], [8.635, 5.38, 7.788], [1.447, 2.0, 5.919], [6.998, 9.525, 10.446], [6.037, 2.497, 10.97], [9.82, -0.003, 14.47], [9.831, 2.31, 10.376], [2.785, 4.757, 11.853], [1.71, 0.561, 5.198], [4.239, 3.061, 9.259], [5.412, 8.616, 12.564], [3.375, 7.465, 6.156], [9.518, 6.581, 5.578], [5.029, 2.907, 12.178], [7.717, 8.217, 6.252], [4.377, 5.726, 9.435], [3.365, 7.484, 7.782], [2.111, 4.739, 6.302], [0.96, 6.853, 11.674], [8.258, 4.146, 8.763], [6.875, 0.624, 7.313], [3.033, 4.495, 7.597], [9.944, 7.774, 7.866], [9.144, -0.342, 15.925], [10.259, 2.474, 11.918], [5.924, 9.937, 6.765], [8.842, 2.826, 8.011], [9.56, 9.354, 9.963], [4.935, 7.755, 5.701], [0.576, 4.932, 6.8], [10.242, 9.147, 5.672], [0.76, 7.45, 10.176], [8.261, 10.286, 9.781], [5.776, 2.689, 9.384], [5.98, 1.523, 8.305], [8.673, 6.86, 10.034], [5.537, 9.205, 11.089], [9.186, 3.84, 10.083], [9.349, 1.55, 14.314], [1.67, 0.915, 8.528], [10.326, 1.927, 6.042], [8.086, 10.448, 8.158], [2.341, 4.314, 10.324], [2.521, 6.368, 11.777], [2.007, 4.192, 13.084], [1.376, 0.238, 19.793], [1.419, 4.022, 23.384], [9.159, 1.898, 16.489], [8.424, 5.468, 21.854], [1.761, 2.632, 18.37], [8.643, 0.621, 19.728], [6.493, 6.771, 19.257], [8.233, 5.909, 19.699], [9.076, 5.442, 14.397], [6.667, 1.632, 21.378], [0.522, 9.085, 17.179], [1.412, 1.579, 23.321], [0.737, 2.757, 15.858], [3.168, 2.875, 22.96], [0.53, 7.993, 15.524], [6.669, 2.882, 22.964], [1.304, 5.466, 19.711], [4.922, 9.273, 23.38], [2.159, 1.317, 16.659], [10.166, 6.874, 21.363], [2.852, 6.7, 19.142], [7.447, 0.919, 17.266], [9.58, 2.93, 18.11], [9.518, 7.486, 14.138], [4.466, 9.701, 17.829], [6.672, 9.602, 21.567], [8.425, 9.28, 23.378], [7.613, 9.164, 16.906], [3.172, 4.346, 21.568], [3.954, 6.947, 14.8], [8.016, 5.425, 16.129], [10.168, 9.601, 21.557], [3.999, 1.281, 17.559], [3.167, 1.625, 21.373], [2.777, 5.422, 17.578], [4.922, 0.216, 21.858], [10.172, 8.128, 22.946], [1.42, 0.213, 21.846], [10.16, 1.628, 21.367], [6.224, 5.474, 15.014], [5.936, 2.763, 13.495], [2.569, 9.717, 16.8], [8.42, 1.586, 23.33], [4.922, 5.464, 21.857], [3.268, 1.584, 15.021], [3.173, 8.127, 22.951], [6.682, 6.88, 21.372], [3.175, 6.873, 21.368], [3.174, 9.598, 21.56], [4.916, 4.025, 23.388], [5.665, 9.757, 16.312], [4.781, 5.668, 19.708], [1.421, 6.832, 23.316], [5.124, 0.139, 19.592], [10.531, 1.523, 19.337], [6.783, 1.245, 19.24], [8.431, 6.836, 23.329], [6.671, 4.352, 21.575], [6.575, 8.647, 18.572], [8.42, 0.22, 21.852], [1.421, 5.459, 21.85], [4.637, 5.904, 16.378], [4.915, 1.582, 23.334], [6.116, 2.942, 18.78], [4.927, 6.832, 23.327], [8.421, 4.03, 23.385], [10.17, 4.346, 21.564], [4.534, 3.929, 16.636], [6.677, 8.13, 22.956], [10.167, 2.876, 22.956], [1.423, 9.273, 23.371], [9.265, 8.499, 18.037], [0.233, 0.62, 17.457], [10.166, 5.83, 11.886], [10.036, 6.768, 19.132], [3.928, 3.362, 18.928], [4.195, 7.632, 17.908], [1.34, 7.917, 18.615], [0.833, 4.29, 17.422], [5.463, 2.109, 15.803], [9.772, 5.639, 17.268], [0.924, 0.077, 14.813], [8.378, 3.457, 13.243], [8.075, 7.611, 15.646], [0.822, 7.794, 12.965], [6.487, 6.015, 17.426], [5.762, 6.454, 13.072], [9.302, 9.418, 13.466], [2.514, 8.77, 14.245], [1.519, 2.069, 13.502], [7.923, 3.362, 15.757]]}, "notes_on_the_results": {"known_limit": "Where our DFT code holds a lanthanide's 4f shell in the core, it uses pslibrary's PAW files with an added f projector. That projector was set by agreement with VASP, so a repeat in VASP isn't wholly independent. "}, "run_times": ["melt and quench of 2 cells with the learned potential PET-MAD, 64 runs (164 atoms): 2,383 to 6,488 s each on 4 vCPUs (AMD EPYC, Intel Xeon).", "r²SCAN relaxation in our DFT code, 128 runs (164 atoms): 178 to 1,226 s each on 16 vCPUs (AMD EPYC, Intel Xeon).", "HSE06 single point in our DFT code, 4 runs (164 atoms): 500 to 1,017 s each on 16 vCPUs (AMD EPYC, Intel Xeon)."]}